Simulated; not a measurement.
{"formula": "Ba3Bi2O8", "space_group": "R-3m", "property": "band gap under pressure", "method": {"name": "r²SCAN, from cells of slightly less and more volume with the shape and atoms relaxed, at 0 K", "program": "dft", "known_error": "In our tests of r²SCAN on nine mostly stiff crystals without moments, the gap's dE/d ln V was on average 1.0 eV from the measured one and its dE/dP 7 meV per GPa, though a soft crystal's error per GPa can be many times that."}, "notes": ["The slopes leave out spin–orbit coupling, which can change them.", "The remaining notes are on the crystal's structure and ground state.", "The gap in r²SCAN is typically 20 to 30% too narrow, by our tests."], "caution": "Some of these results are doubtful; see the notes after them.", "structure": {"cell": {"a": 6.215, "c": 21.662}, "sites": [["Ba", "3a", 0, 0, 0], ["Ba", "6c", 0, 0, 0.199], ["Bi", "6c", 0, 0, 0.406], ["O", "6c", 0, 0, 0.3144], ["O", "18h", 0.1579, 0.8421, 0.1024]], "relaxed_in": "r²SCAN", "starting_structure": "a calculated one from the Open Quantum Materials Database"}, "values": {"gap_slope_with_pressure_meV_per_GPa": 11.7, "gap_slope_with_log_volume_eV": -0.73, "least_direct_gap_slope_with_log_volume_eV": -0.73, "hydrostatic_bulk_modulus_GPa": 62.4}, "ground_state": {"method": "r²SCAN", "program": "dft", "energy_above_hull_meV_per_atom": 99, "band_gap_eV": 1.9, "band_gap_with_spin_orbit_eV": 1.92, "magnetic_order": "none"}, "notes_on_the_results": {"notes": ["With 2% less and more volume (steps of 0.02 in ln V), and the shape and atoms relaxed, the pressure changes by +1.31 and −1.19 GPa, which is a bulk modulus of 62.4 GPa. Each 1% of volume changes a by 0.48% and c by 0.05%.", "The r²SCAN gap changes by +14 meV when squeezed and by −15 meV when stretched, so dE/d ln V is −0.73 eV and dE/dP is 11.7 meV per GPa.", "The gap stays direct, so the least direct gap has nearly the same slope.", "A slope of under 1 eV in the volume is within the method's error, so even its sign is unsure."]}, "run_times": {"this_property": ["r²SCAN relaxation in a fixed cell, 5 runs (13 atoms, 196 k-points): from 7 s (1 step) to 13 s (4 steps) on 16 vCPUs (AMD EPYC), summing to 49 s.", "r²SCAN single point with band energies, 3 runs (13 atoms, 50 k-points, bands at 26 k-points): 10 to 12 s each on 4 vCPUs (AMD EPYC), summing to 33 s.", "Together these used 15 vCPU-minutes."]}}